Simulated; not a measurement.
{"formula": "CdFe(SO4)2", "space_group": "C2/m", "property": "orbital make-up of the electronic states", "method": {"name": "r²SCAN+U (U = 2.5 eV on Fe), with Löwdin's projections of the states", "program": "our DFT code", "known_error": "In our tests on eleven compounds of Cr to Ni, VASP's U, which acts on other orbitals than our DFT code's, gave the d states 1 to 9 points more of the valence edge, in one made the lowest empty state another band's, and moved the d states' centre up by up to 0.4 eV and the anion's p down by up to 0.6 in the five where those were compared, while another choice of orbitals often changes a share by 10 to 60% of itself."}, "notes": ["Our DFT code projects the states on free atoms' orbitals, made orthogonal by Löwdin's method, and our own script averages over energy, so counts and shares are approximate.", "A shell's centre is the mean energy of the middle 80% of its filled states, over all its element's atoms, and its marks are the means around their 10% and 90% points. Its count includes its share of the bonds, so a formally empty shell has one too.", "What a shell has below the lowest energy that is counted, as in the 2s bands of N, O and F, is left out, so its count can be short.", "In our tests against measurement (in arXiv:1505.05245 and arXiv:2007.11150), r²SCAN put the d states of Zn and Cd 1.6 to 3.2 eV too high.", "Energies are from the valence-band top, and states are counted down to −12 eV, or −17 for Cd 4d. A shell may have gaps between its marks, so its centre is a mean and needn't be a level. Weight in a distant band can pull a mark far out, and the centre too.", "The U lowers the filled states of the shell that it acts on and raises the empty ones, so these figures depend on its size.", "The shares of the highest filled and the lowest empty state are means over any states that are degenerate with them. Those within 0.3 eV can differ, since a flatter band nearby can outweigh that state.", "The remaining notes are on the crystal's structure and ground state.", "In our tests on oxides, the gap in r²SCAN with a U missed measured ones by 0.5 eV on average, and was about as often too wide as too narrow.", "r²SCAN+U can choose the wrong magnetic order, or give one to a crystal that really has none."], "caution": "Some of these results are doubtful; see the notes after them.", "values": {"filled_shells": {"Cd 4d": {"electrons_per_atom": 10.0, "centre_eV": -7.56, "lower_mark_eV": -8.8, "upper_mark_eV": -5.9}, "Fe 3d": {"electrons_per_atom": 6.2, "centre_eV": -3.13, "lower_mark_eV": -6.1, "upper_mark_eV": -0.2}, "S 3p": {"electrons_per_atom": 1.2, "centre_eV": -7.75, "lower_mark_eV": -8.9, "upper_mark_eV": -4.7}, "O 2p": {"electrons_per_atom": 5.0, "centre_eV": -4.57, "lower_mark_eV": -8.8, "upper_mark_eV": -1.9}}, "shares_within_0.3_eV_of_the_valence_band_top_percent": {"Fe 3d": 93, "O 2p": 5, "the rest": 1}, "shares_within_0.3_eV_of_the_conduction_band_bottom_percent": {"Fe 3d": 8, "O 2p": 5, "S 3p": 2, "the rest": 85}, "shares_of_the_highest_filled_state_percent": {"Fe 3d": 93, "O 2p": 6, "the rest": 1}, "shares_of_the_lowest_empty_state_percent": {"O 2p": 3, "Fe 3d": 3, "S 3p": 2, "the rest": 92}}, "structure": {"cell": {"a": 8.109, "b": 5.299, "c": 6.904, "beta": 91.59}, "sites": [["Cd", "2a", 0, 0, 0], ["Fe", "2c", 0, 0, 0.5], ["S", "4i", 0.3549, 0, 0.7408], ["O", "4i", 0.2454, 0, 0.5687], ["O", "4i", 0.2685, 0, 0.9241], ["O", "8j", 0.0377, 0.2701, 0.2649]], "relaxed_in": "r²SCAN+U (U = 2.5 eV on Fe)", "starting_structure": "a calculated one, made by putting other elements into a structure from the Materials Project or the Crystallography Open Database and relaxing it with the learned potential PET-OMat"}, "ground_state": {"method": "r²SCAN+U", "program": "our DFT code", "energy_above_hull_meV_per_atom": 0, "magnetic_order": "antiferromagnetic"}, "notes_on_the_results": {"notes": ["The rest of the states lies in shells that aren't named, such as most elements' outer s, or in no orbital, as between the atoms. At the conduction-band bottom it is so large that the named shells are a poor description. Most metals' empty p shells aren't projected on, so their neighbours' counts and shares take in part of that weight.", "The remaining notes are on the crystal's structure and ground state.", "The electrons with a U may settle in several states, and this is the lowest that a search found in this cell."]}, "run_times": {"this_property": ["Our DFT code, r²SCAN+U single point with density of states (24 atoms, 60 k-points, 672-point k-mesh for the density of states, spin-polarised): 1.9 min on 16 vCPUs (AMD EPYC)."]}}